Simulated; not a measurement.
{"formula": "Ti5N2", "space_group": "C2/c", "property": "surface energy and work function", "of": {"face": "(1 0 0)", "terminations": ["Ti, with Ti at 1.31 Å and N at 1.91 Å beneath it as cut", "Ti, with N at 0.61 Å beneath it as cut"]}, "method": {"name": "r²SCAN on a slab", "program": "dft", "known_error": "In our r²SCAN tests, work functions were 0.2 eV too low on average and up to 0.7 (37 faces of 16 crystals), and five elements' mean surface energies within 21% of measurement; compounds' are untested."}, "notes": ["The surface stress is rough: in our test on one face of a metal, it went from 0.8 to 1.9 N/m with the mesh and the thickness.", "The cut breaks 49.0 Ti–Ti (2.82 to 3.28 Å) and 7.0 Ti–N (2.10 Å) bonds per nm², for the two new faces together.", "The slab's two sides differ, so its energy and stress are their means, and any pair of numbers is in the order of the terminations.", "The slab is bare and stoichiometric. A learned potential (PET-OMat) chose its cut and starting positions, from which r²SCAN relaxed it, with its middle held. A reconstruction may have been missed, and no other thickness was tried."], "values": {"mean_surface_energy_J_per_m2": 2.39, "work_function_eV": [3.58, 2.95], "mean_tensile_surface_stress_averaged_over_directions_N_per_m": 1.2, "outer_atoms_move_out_from_slab_middle_A": [{"Ti": -0.21}, {"Ti": -0.15}]}, "structure": {"cell": {"a": 13.258, "b": 4.987, "c": 5.729, "beta": 104.01}, "sites": [["Ti", "4e", 0, 0.0706, 0.25], ["Ti", "8f", 0.1016, 0.4411, 0.9805], ["Ti", "8f", 0.2062, 0.0654, 0.6342], ["N", "8f", 0.1488, 0.2423, 0.3029]], "relaxed_in": "r²SCAN", "starting_structure": "a calculated one from the Alexandria database", "slab": {"atoms": 28, "thickness_A": 12.9, "surface_cell": {"a": 4.99, "b": 5.73, "gamma": 90.0}}}, "ground_state": {"method": "r²SCAN", "program": "dft", "energy_above_hull_meV_per_atom": 30, "magnetic_order": "none"}, "notes_on_the_results": {"notes": ["Another cut of this face gives 2.35 J/m²."]}, "run_times": {"this_property": ["The learned potential PET-OMat, first guess at the structure, which DFT may not use (14 atoms): 11 s on 4 vCPUs (AMD EPYC).", "The learned potential PET-OMat, screening and relaxations of candidate slabs, 4 runs (at most 112 atoms): from 46 s (1 face) to 3.4 min (18 faces) on 16 vCPUs, summing to 6.0 min.", "r²SCAN relaxation in a fixed cell (28 atoms, 56 k-points, cell with vacuum, 5 steps): 3.9 min on 4 vCPUs (Intel Xeon 6975P-C).", "r²SCAN relaxation in a fixed cell, 4 runs (cell with vacuum): from 36 s (28 atoms, 48 k-points, 6 steps) to 5.2 min (98 atoms, 16 k-points, 10 steps) on 16 vCPUs, summing to 10 min.", "r²SCAN single point, 2 runs (cell with vacuum): 1.9 min (28 atoms, 110 k-points) and 4.0 min (56 atoms, 60 k-points) on 4 vCPUs (AMD EPYC).", "r²SCAN single point, 5 runs: from 25 s (14 atoms, 1,056 k-points) to 4.1 min (98 atoms, 33 k-points, cell with vacuum) on 16 vCPUs, summing to 7.8 min.", "r²SCAN single point, 2 runs: 17 s (14 atoms, 1,210 k-points) and 73 s (28 atoms, 660 k-points) on 16 vCPUs (AMD EPYC).", "Together these used 7.4 vCPU-hours.", "These runs were for 5 cuts of its faces together."]}}